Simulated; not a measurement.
{"formula": "SrMg4Au5", "space_group": "P4/mmm", "property": "Bader charges", "method": {"name": "r²SCAN, with Bader's analysis of the density", "program": "our DFT code", "known_error": "In our tests on over 100 crystals, our DFT code's and VASP's mean charges of an element differed by 0.01 e in the median, and by about 0.3 e at most, in perchlorates, where our DFT code's match a calculation with all the electrons."}, "notes": ["Sites are numbered by element in the order of the structure's list, and are given only where an element's atoms differ by 0.05 e or more.", "A Bader charge is not an oxidation state: in a salt it's usually smaller, and in an alloy it also counts how the atoms share the space.", "Our own script averages the atoms' charges, and gives any maximum of the density on a bond between two like atoms of a non-metal or metalloid to those atoms.", "Electrons between the atoms, as in an electride, count as an atom's unless the density has a maximum there.", "The values leave out spin–orbit coupling."], "structure": {"cell": {"a": 3.392, "c": 16.746}, "sites": [["Sr", "1a", 0, 0, 0], ["Mg", "2g", 0, 0, 0.2208], ["Mg", "2g", 0, 0, 0.4076], ["Au", "1d", 0.5, 0.5, 0.5], ["Au", "2h", 0.5, 0.5, 0.1331], ["Au", "2h", 0.5, 0.5, 0.3156]], "relaxed_in": "r²SCAN", "starting_structure": "a calculated one from the Alexandria database"}, "values": {"mean_charges_e": {"Sr": 1.32, "Mg": 1.61, "Au": -1.56}, "charges_of_unlike_sites_e": {"Au1": -1.63, "Au2": -1.47, "Au3": -1.61}, "mean_basin_volumes_Å3": {"Sr": 18.2, "Mg": 5.8, "Au": 30.2}}, "ground_state": {"method": "r²SCAN", "program": "our DFT code", "energy_above_hull_meV_per_atom": 46, "magnetic_order": "none"}, "run_times": {"this_property": ["Our DFT code, r²SCAN single point with Bader charges (10 atoms, 484 k-points): 24 s on 4 vCPUs (AMD EPYC)."]}}